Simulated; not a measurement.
{"formula": "Ge4Te3Se", "space_group": "R3m", "property": "point defect", "of": {"defect": "F on Te's site"}, "method": {"name": "HSE06 supercell at one k-point, with the atoms held where r²SCAN+rVV10 left them after a search in PBEsol, and corrected for its size", "program": "VASP 6.6.1, with our DFT code for the band gap and the permittivities, our DFT code for the step to the valence-band top, and pydefect 0.10.1 for the correction", "known_error": "Twenty donors' levels were 0.13 eV from measured ones on average, but the eight deeper than 0.1 eV were 0.3 off and the worst 1.2. Any check of this hybrid's levels against measurement, here or in the notes, used r²SCAN's step from the supercell's highest filled level to the valence-band top. None was repeated with the hybrid's own step, which is used here. That step is calculated in our DFT code, and is taken to be the same in VASP. At its one k-point the perfect supercell has relaxed to a structure that differs by 0.06 Å (root mean square) from the crystal's own cell. The band edges are that cell's, and the supercell's may differ, so the levels' places in the gap are less sure."}, "notes": ["Only the nearest neighbours are listed, so longer bonds may be left out.", "A shallow level's depth isn't the hybrid's own, since the model takes its mass and permittivity from the study in r²SCAN.", "The remaining notes are on the crystal's structure and ground state.", "The ground state's two gaps alone don't show whether spin–orbit coupling has inverted the bands."], "caution": "Some of these results are doubtful; see the notes after them.", "structure": {"cell": {"a": 8.236, "c": 10.785}, "sites": [["Ge", "3a", 0, 0, 0], ["Ge", "9b", 0.1575, 0.8425, 0.3335], ["Te", "9b", 0.1664, 0.8336, 0.802], ["Se", "3a", 0, 0, 0.4559]], "relaxed_in": "r²SCAN+rVV10", "starting_structure": "an ordered model of a disordered alloy, made by putting other elements into a structure from the Materials Project or the Crystallography Open Database and relaxing it with the learned potential PET-OMat"}, "values": {"host_band_gap_eV": 0.48, "stable_charges": [0, -1], "transition_levels": [{"charges": "0/-1", "above_valence_band_eV": 0.0, "below_conduction_band_eV": 0.48, "kind": "shallow acceptor"}]}, "ground_state": {"method": "r²SCAN+rVV10", "program": "our DFT code", "energy_above_hull_meV_per_atom": 47, "magnetic_order": "none"}, "notes_on_the_results": {"notes": ["Charges from +1 to −1 were calculated, in a supercell of 48 atoms whose images lie 10.2 Å apart. There, at one mean-value k-point, away from Γ, VASP relaxed ten defect structures with PBEsol, and then, with r²SCAN+rVV10, the best at each charge that the defect held. A relaxation stops, often at its first step in the second functional, once it is predicted to gain under 4 meV more in the first or 8 meV in the second, and that gain is counted. One that runs out of steps may have up to 50 meV left. The size correction (after Kumagai and Oba) uses a static permittivity of 38 to 106 by axis, from our DFT code's perturbation theory with r²SCAN. That functional gives this crystal a direct gap of only 0.35 eV, so the permittivity is a rough one, from a coarse k-mesh that avoids the points of high symmetry.", "VASP then ran HSE06 on three of the defect's structures and on the perfect cell, with the atoms held. Those are the states that were stable in r²SCAN or might become so, and the hybrid hasn't tested any other charge. The valence-band top is the perfect cell's highest level, moved by HSE06's own step from its k-point to the true top, and the gap of 0.5 eV is HSE06's by our DFT code. These values leave out spin–orbit coupling, which narrows the ground state's gap by 0.06 eV. The step from the perfect cell's highest filled level to the valence-band top is 0.15 eV, by two HSE06 runs in our DFT code on r²SCAN+rVV10's structures: the perfect supercell at its one k-point, and the crystal's own cell on a k-mesh. Having only one k-point shifts that level, usually downwards through the exact exchange, and counting the step from it cancels that error.", "As the Fermi level rises through the gap, the defect's charge goes from 0 to −1. (0/−1) is shallow: no deeper state of its hole was found, and a hydrogen-like model with a calculated band mass of 0.18 free-electron masses binds it by under 0.01 eV. No positive state was found to be stable in the gap (though the crossing (+1/−1) lies only 0.03 eV inside the valence band).", "Counting from the valence-band top, the study from r²SCAN+rVV10's energies, in the same gap, has (0/−1) shallow, under 0.01 eV from the valence-band top by a hydrogen-like model.", "At a charge of −1, it has 4 Ge at 1.86 to 3.04 Å, where Te had 6 Ge at 2.79 to 3.19 Å, and lies 1.2 Å off the site, and one Ge atom has moved 2.3 Å towards the defect's site.", "In HSE06 some of the charge is in a band at a charge of 0, so that state is left out.", "These further numbers aren't settled. A state at a charge of 0 isn't counted, since some of the charge is in a band. If it is counted, then by HSE06's own states, at +1, 0 and −1, (0/−1) lies 0.95 eV inside the valence band. The energy of so spread a hole depends on the cell. At its one k-point, the perfect crystal's highest filled level lies 0.15 eV below the valence-band top, and the hole gains up to 0.10 eV by exchange with itself.", "The remaining notes are on the crystal's structure and ground state.", "In r²SCAN+rVV10, a gap as narrow as this crystal's is often half the real one, or less."]}, "run_times": {"this_property": ["Our DFT code, r²SCAN single point, 2 runs (8 atoms): 6 s (54 k-points) and 7 s (196 k-points) on 4 vCPUs (AMD EPYC).", "Our DFT code, r²SCAN single point with band energies, 4 runs (8 atoms, 108 k-points): from 9 s (bands at 28 k-points) to 20 s (bands at 101 k-points) on 4 vCPUs (AMD EPYC), summing to 49 s.", "Our DFT code, HSE06 single point with band energies (8 atoms, 80 k-points, bands at 3 k-points): 69 s on 16 vCPUs (AMD EPYC).", "Our DFT code, r²SCAN DFPT permittivity and Born charges with their ground state (8 atoms, 50 k-points): 2.4 min on 4 vCPUs (AMD EPYC).", "Our DFT code, r²SCAN DFPT Γ-point phonons with their ground state (8 atoms, 50 k-points): 22 s on 16 vCPUs (AMD EPYC).", "pydefect, finite-size charge corrections, 11 runs: 2 to 3 s each on 4 vCPUs, summing to 24 s.", "Our DFT code, HSE06 single point of the perfect supercell for the step to the valence-band top (48 atoms, 1 k-point): 30 s on 16 vCPUs (Intel Xeon).", "Our DFT code, HSE06 single point with band edges for the step to the valence-band top (8 atoms, 125 k-points): 15 s on 16 vCPUs (Intel Xeon).", "Its runs, timed or not, include those on the perfect crystal, and the semilocal search for the defect's structures."]}}